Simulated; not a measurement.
{"formula": "ZrIrSn", "space_group": "F-43m", "property": "optical response and colour of a metal", "method": {"name": "r²SCAN", "program": "dft", "known_error": "In our tests on 21 metals, its reflectance near 633 nm missed the measured one by 4 percentage points in the median, but by 19 to 28 in copper, TiN and AuAl₂, and in an earlier test by 38 in VN."}, "notes": ["The spectrum is that of independent particles, without local fields or spin–orbit coupling. The free electrons' damping isn't calculated, but taken as 0.1 eV. The transitions between bands are smeared by 0.1 eV, and their lifetimes, which would smooth peaks and dips, are left out.", "A reflectance is a flat surface's at normal incidence, and the colour is that of its mirror reflection in daylight. They and ε are means over polarisations. The film is free-standing and has that mean ε, and the sunlight is AM1.5G. The sphere is far smaller than the wavelength, and a value for a range is a mean over photon energy. The dip is the lowest clear local minimum from 390 to 750 nm, and its place is only rough.", "The lowest plasmon is taken as the first energy at which ε₁ rises through zero with an ε₂ under 2, or under 5 if that zero is sharp. The strongest peak of energy loss can lie far higher. Over 8 eV ε₁ often grazes zero, so the plasmon can be many eV wide, and another zero could have counted. Its energy hasn't been tested against measurement."], "structure": {"cell": {"a": 6.363}, "sites": [["Zr", "4a", 0, 0, 0], ["Ir", "4c", 0.25, 0.25, 0.25], ["Sn", "4b", 0.5, 0.5, 0.5]], "relaxed_in": "r²SCAN", "starting_structure": "a calculated one from the Open Quantum Materials Database"}, "values": {"unscreened_plasma_energy_of_free_electrons_eV": 3.75, "lowest_plasmon_eV": 15.11, "interband_onset_eV": null, "reflectance_percent": {"450 nm": 50, "550 nm": 44, "633 nm": 35, "650 nm": 34}, "permittivity_at_633_nm": {"ε1": 15, "ε2": 2.5}, "dip_in_reflectance": {"wavelength_nm": 450, "reflectance_percent": 49}, "interband_ε2": {"0.5 eV": 25, "0.75 eV": 7.9, "1 eV": 3.7, "1.25 eV": 2.8, "1.5 eV": 2.9, "2 eV": 2.6, "3 eV": 26, "5 eV": 19}, "colour_CIELAB": {"L*": 72, "a*": -5, "b*": -9, "C*": 11}, "sunlight_absorbed_by_an_opaque_piece_percent": 57, "daylight_through_a_10_nm_film_percent": 34, "absorption_of_a_small_sphere_in_water_um2_per_um3": {"400 to 700 nm": 5.4, "700 to 1350 nm": 9.0}, "mean_interband_ε2_from_800_to_2500_nm": 6.4}, "ground_state": {"method": "r²SCAN", "program": "dft", "energy_above_hull_meV_per_atom": 14, "magnetic_order": "none"}, "notes_on_the_results": {"notes": ["The mean ε₁ first rises through zero at 1.14 eV, but with an ε₂ of 4.0 that is too damped to count as a plasmon. With such a loss a zero counts only if its width is under a fifth of its energy, and this one's width is 0.26 eV, which depends on the assumed damping. The lowest zero that is sharp, or has little loss, is the plasmon at 15.11 eV.", "Up to 8 eV, the mean ε₂ of the transitions between bands has local peaks of 3.8 at 1.6 eV, 26 at 3.0 eV and 20 at 4.9 eV. It is already over 1 at 0.3 eV, the lowest energy that is looked at, so no onset is given. A clear window, in which it stays under 1 just above the plasmon, is looked for only where the plasmon lies under 5 eV.", "Between 0.5 and 5 eV, a small sphere of it in water absorbs with its most prominent peak at 1.06 eV, where its cross-section for each volume is 24 μm² per μm³ and ε is −2.7 + 4.5i. The sphere's plasmon needs ε₁ near −3.5 and a small ε₂.", "The remaining notes are on the crystal's structure and ground state.", "The crystal lies 14 meV per atom above another structure of this formula, one from the Materials Project in space group P-62c."]}, "run_times": {"this_property": ["r²SCAN single point with independent-particle optics (3 atoms, 1,024 k-points, 52 bands, k·p interpolation between the k-points): 24 s on 4 vCPUs (Intel Xeon)."]}}